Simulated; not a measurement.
{"formula": "Sc2FeIn", "space_group": "P4/mmm", "property": "magnetic ground state among collinear orders", "method": {"name": "r²SCAN", "program": "dft", "known_error": "On metals of V to Ni other than oxides and halides in our tests, it told rightly whether a magnet has a net moment or is an antiferromagnet in 82 of 96, made strong magnets' net moments 14% too large on average, and gave moments to 13 of 22 that have no magnetic order. Its competing phases and elements may have used any of our builds. Put on one zero, their energies agreed within 0.13 meV per atom in nine of ten, but about one magnetic run in fifty ended in another state."}, "notes": ["The moments are spins alone, and a site's is that within a sphere whose radius is about 0.4 of its atom's shortest bond.", "r²SCAN puts the magnetic metals Cr, Fe and Co too low in energy beside many of their compounds, so one that has been made can seem unstable, most of all where that element is among its competing phases.", "Plain r²SCAN's moments in the antiferromagnetic metals that we tested were about right where the measured ones are large, but 1 to 2 μB too high where those are about 2 μB or less. Plain r²SCAN also gives moments, small or large, to many metals that have no magnetic order."], "caution": "Some of these results are doubtful; see the notes after them.", "structure": {"cell": {"a": 3.303, "c": 7.129}, "sites": [["Sc", "2g", 0, 0, 0.2131], ["Fe", "1c", 0.5, 0.5, 0], ["In", "1d", 0.5, 0.5, 0.5]], "relaxed_in": "r²SCAN", "starting_structure": "a guess, made by putting other elements into another crystal's structure, and relaxing or resizing it with learned potentials"}, "values": {"magnetic_order": "antiferromagnetic", "kind_of_order_is_decided_in_this_method": true, "net_moment_μB_per_formula_unit": 0.0, "site_moments_μB": {"Sc": [0.3, -0.3], "Fe": [2.36, -2.36]}, "list_of_orders": [{"order": "the ground state's order (spins opposed in none of the Fe–Fe pairs at 3.29 Å and all at 7.24 Å)", "energy_meV_per_magnetic_atom": -15.4}, {"order": "spins opposed in none of the Fe–Fe pairs at 3.29 Å and half at 7.24 Å", "energy_meV_per_magnetic_atom": -9.6}, {"order": "parallel spins", "energy_meV_per_magnetic_atom": 0}, {"order": "spins opposed in half of the Fe–Fe pairs at 3.29 Å and all at 7.24 Å", "energy_meV_per_magnetic_atom": 94}, {"order": "spins opposed in all of the Fe–Fe pairs at 3.29 Å and all at 7.24 Å (1.5 μB on Fe)", "energy_meV_per_magnetic_atom": 133}]}, "ground_state": {"method": "r²SCAN", "program": "dft", "energy_above_hull_meV_per_atom": 83}, "notes_on_the_results": {"notes": ["By their coarse meshes of k-points, the list's energies can be several meV off.", "Spins are parallel out to 6.61 Å, and opposed in all of the Fe–Fe pairs at 7.13 Å and in none at 7.39 Å. The spins form alternating (001) layers, 7.1 Å apart.", "This is the lowest state found from ten collinear starts. The list's distances and energies, per Fe, are from rougher runs with fewer k-points, on the structure relaxed from parallel spins. With the two compared states relaxed and with the full k-points, this state lies 17.7 meV per Fe below parallel spins. The list leaves out further states, from +136 up."]}}